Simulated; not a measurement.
{"formula": "Nb2VPd9", "space_group": "P4/mmm", "property": "relaxed structure and formation energy", "method": {"name": "r²SCAN", "program": "dft", "known_error": "On magnetic metals in our tests, it missed measured formation enthalpies by 0.08 eV per atom and volumes by 2% on average. Its competing phases and elements may have used any of our builds. Put on one zero, their energies agreed within 0.13 meV per atom in nine of ten, but about one magnetic run in fifty ended in another state."}, "notes": ["A learned potential took the relaxation's first steps, and DFT finished it. No distortion of lower symmetry was looked for, except any that an order of spins or orbitals brings, so the crystal may be unstable against one.", "The hull is built from a list of measured and predicted phases of these elements, in the same method. Most of those were relaxed by a learned potential and then loosely by DFT, which in a few left the potential's cell as it was.", "In our tests the cohesive energies of 22 transition metals missed by 0.4 eV per atom on average, and a compound carries its elements' errors in proportion.", "The states at the Fermi level are averaged over about 0.1 eV.", "A label such as Pd1 counts that element's sites, in the structure's order.", "The formation energy is relative to bcc Nb, bcc V and fcc Pd (ferromagnetic in r²SCAN, unlike the real metal; the moments lower that metal by about 10 meV per Pd atom).", "Our list of phases has no other structure of this formula, so none was compared.", "r²SCAN can give a metal moments that are too large, or that the real one lacks, and can choose the wrong order."], "values": {"formation_energy_eV_per_atom": -0.348, "energy_above_hull_meV_per_atom": 41, "cohesive_energy_eV_per_atom": 4.88, "band_gap_eV": 0.0, "states_at_fermi_level_per_eV_per_atom": 0.23, "unenhanced_sommerfeld_coefficient_mJ_per_K2_per_mol_of_atoms": 0.55, "density_g_per_cm3": 10.88, "volume_Å3_per_atom": 15.2, "magnetic_order": "antiferromagnetic", "kind_of_order_is_decided_in_this_method": true, "net_moment_μB_per_formula_unit": 0.0, "dimensions_of_bonding": 3, "is_polar": false, "nearest_neighbours_Å": {"Nb–Pd": 2.71, "Pd–Pd": 2.76, "V–Pd": 2.78}, "neighbours": {"Nb": "12 Pd (4 at 2.71, 4 at 2.79 and 4 at 2.84 Å) [cuboctahedron]", "V": "12 Pd (4 at 2.78 and 8 at 2.79 Å) [cuboctahedron]", "Pd1": "4 V at 2.78 Å and 8 Pd at 2.79 Å [cuboctahedron]", "Pd2": "8 Pd (4 at 2.76 and 4 at 2.78 Å) and 4 Nb at 2.84 Å [cuboctahedron]", "Pd3": "8 Pd (4 at 2.76 and 4 at 2.79 Å) and 4 Nb at 2.79 Å [cuboctahedron]", "Pd4": "2 Nb at 2.71 Å, 8 Pd (4 at 2.78 and 4 at 2.79 Å) and 2 V at 2.79 Å [cuboctahedron]"}, "shortest_distances_of_other_pairs_Å": {"Nb–V": 3.84, "Nb–Nb": 3.94, "V–V": 3.94}, "lowest_mixture_of_other_formulas": [{"formula": "NbPd3", "space_group": "Pmmn", "share_of_atoms": 0.5, "formation_energy_eV_per_atom": -0.442, "structure_is_from": "the Materials Project"}, {"formula": "NbPd5", "space_group": "Cmmm", "share_of_atoms": 0.25, "formation_energy_eV_per_atom": -0.357, "structure_is_from": "Alexandria"}, {"formula": "VPd2", "space_group": "Immm", "share_of_atoms": 0.25, "formation_energy_eV_per_atom": -0.314, "structure_is_from": "the Materials Project"}], "energy_above_that_mixture_meV_per_atom": 41}, "structure": {"cell": {"a": 3.936, "c": 11.77}, "sites": [["Nb", "2g", 0, 0, 0.3266], ["V", "1a", 0, 0, 0], ["Pd", "1c", 0.5, 0.5, 0], ["Pd", "2e", 0, 0.5, 0.5], ["Pd", "2h", 0.5, 0.5, 0.3361], ["Pd", "4i", 0, 0.5, 0.1685]], "relaxed_in": "r²SCAN", "before_relaxation": {"source": "a calculated one from the Alexandria database", "space_group": "P4/mmm", "cell": {"a": 3.963, "c": 11.88}, "sites": [["Nb", "2g", 0, 0, 0.3272], ["V", "1a", 0, 0, 0], ["Pd", "1c", 0.5, 0.5, 0], ["Pd", "2e", 0, 0.5, 0.5], ["Pd", "2h", 0.5, 0.5, 0.3347], ["Pd", "4i", 0, 0.5, 0.1678]]}}, "run_times": {"relaxation_and_ground_state": ["The learned potential PET-OMat, first guess at the structure, which DFT may not use (12 atoms): 11 s on 4 vCPUs (AMD EPYC).", "r²SCAN single point, 3 runs (12 atoms): from 14 s (256 k-points, light settings) to 31 s (256 k-points, spin-polarised, light settings) on 4 vCPUs (Intel Xeon), summing to 60 s.", "r²SCAN single point, 6 runs (spin-polarised): from 13 s (24 atoms, 128 k-points, light settings) to 49 s (24 atoms, 243 k-points) on 16 vCPUs, summing to 3.5 min.", "r²SCAN relaxation, 2 runs (spin-polarised): 8 s (12 atoms, 196 k-points, 5 steps) and 16 s (24 atoms, 100 k-points, 4 steps) on 16 vCPUs (AMD EPYC).", "r²SCAN single point (24 atoms, 128 k-points, spin-polarised, light settings): 50 s on 16 vCPUs (Intel Xeon).", "r²SCAN single point with band energies (24 atoms, 243 k-points, bands at 65 k-points, spin-polarised): 76 s on 16 vCPUs (Intel Xeon).", "Together these used 1.7 vCPU-hours."]}}